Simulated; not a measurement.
{"formula": "LaAu", "space_group": "Cmcm", "property": "Raman spectrum", "method": {"name": "harmonic modes at Γ, from force constants by perturbation theory in r²SCAN", "program": "The DFT code, with our own scripts for the modes and their symmetries", "known_error": "In our tests on 8 metals, half of 23 measured Raman lines were met within 2.1%, but three were 13 to 15% off."}, "notes": ["The lines' areas aren't calculated.", "The k-points can move a metal's low modes far: in our tests a denser mesh raised one by half in one metal, and made a large imaginary one real in another.", "The values leave out spin–orbit coupling."], "caution": "Some of these results are doubtful; see the notes after them.", "values": {"lines_allowed_by_symmetry": 6, "strongest_line_cm-1": null, "strongest_line_percent_of_area": null, "strongest_line_efficiency_1e-9_per_cm_per_sr": null, "total_efficiency_1e-9_per_cm_per_sr": null, "lines": [{"frequency_cm-1": 60, "symmetry": "B1g", "kinetic_energy_and_motion": "Au 82%, La 18%"}, {"frequency_cm-1": 65, "symmetry": "B3g", "kinetic_energy_and_motion": "Au 77%, La 23%"}, {"frequency_cm-1": 68, "symmetry": "Ag", "kinetic_energy_and_motion": "Au 95%"}, {"frequency_cm-1": 75, "symmetry": "B1g", "kinetic_energy_and_motion": "La 82%, Au 18%"}, {"frequency_cm-1": 111, "symmetry": "B3g", "kinetic_energy_and_motion": "La 77%, Au 23%"}, {"frequency_cm-1": 121, "symmetry": "Ag", "kinetic_energy_and_motion": "La 95%"}], "optical_modes_by_where_symmetry_allows_them": {"Raman": "2Ag + 2B1g + 2B3g", "infrared": "B1u + B2u + B3u"}}, "structure": {"cell": {"a": 3.992, "b": 11.548, "c": 4.811}, "sites": [["La", "4c", 0, 0.1349, 0.25], ["Au", "4c", 0, 0.4127, 0.25]], "relaxed_in": "r²SCAN", "starting_structure": "a calculated one from the Materials Project"}, "ground_state": {"method": "r²SCAN", "program": "dft", "energy_above_hull_meV_per_atom": 0, "magnetic_order": "none"}, "notes_on_the_results": {"notes": ["In r²SCAN the crystal has no gap, so any laser would be in resonance.", "A separate calculation of its harmonic spectrum, by frozen waves, found no imaginary mode at its own wavevectors."]}, "run_times": {"this_property": ["r²SCAN DFPT Γ-point phonons with their ground state (4 atoms, 1,920 k-points): 5.3 min on 16 vCPUs (AMD EPYC)."]}}